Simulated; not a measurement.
{"formula": "NiF2", "space_group": "P4_2/mnm", "property": "sound speeds, the Debye temperature, and rough estimates of the thermal conductivity", "method": {"name": "Christoffel's equation for sound, starting from the crystal as relaxed in revTPSS", "program": "VASP 6.6.1", "in_general": "The elastic constants, from strained cells in the ground state's own method, give the speeds and the Debye temperature. Cahill's model gives the conductivity of a glass, and Slack's formula a rough one for the crystal, with no scattering calculated and the anharmonicity guessed from Poisson's ratio. In our test on 51 measured crystals, with r²SCAN's elastic constants, Slack's was typically off by a factor of 2.6, either way. The ground state's own program gives the stresses. Our own scripts fit the elastic constants to them, and apply the published formulas."}, "structure": {"cell": {"a": 4.677, "c": 3.073}, "sites": [["Ni", "2a", 0, 0, 0], ["F", "4f", 0.3033, 0.3033, 0]], "relaxed_in": "revTPSS", "starting_structure": "a measured one from the Crystallography Open Database"}, "values": {"longitudinal_sound_speed_of_a_polycrystal_in_km/s": null, "shear_sound_speed_of_a_polycrystal_in_km/s": null, "Debye_mean_of_the_sound_speeds_in_km/s": null, "highest_sound_speed_in_any_direction_in_km/s": null, "lowest_sound_speed_in_any_direction_in_km/s": null, "acoustic_impedance_of_a_polycrystal_in_MRayl": null, "Debye_temperature_from_the_elastic_constants_in_K": null, "least_lattice_thermal_conductivity_at_300_K_by_Cahill's_model_in_W/(m_K)": null, "lattice_thermal_conductivity_at_300_K_by_Slack's_formula_in_W/(m_K)": null}, "notes_on_the_results": {"notes": ["Sound, from the elastic constants by VASP's revTPSS: not settled. A strained cell lies 0.7 meV per atom higher than it would if its stress were linear in the strain, so the stresses give no reliable elastic constants. That can happen where a strain lets an open shell's orbitals or spins settle into another state, or where the crystal is near an instability."]}, "run_times": {"this_calculation": ["The learned potential PET-OMat, finite-difference Hessian to precondition DFT's relaxation, 5 runs (6 atoms): 10 to 12 s each on 4 vCPUs (Intel Xeon), summing to 55 s.", "VASP, revTPSS relaxation in a fixed cell for the elastic constants, 5 runs (6 atoms, 252 k-points, spin-polarised): from 2.4 min (3 steps) to 7.4 min (6 steps) on 16 vCPUs, summing to 21 min.", "Together these used 5.6 vCPU-hours."]}}